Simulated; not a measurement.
{"formula": "KAl3(SO4)2(OH)6", "space_group": "R-3m", "property": "the elastic constants, and the bulk, shear and Young's moduli", "method": {"name": "small strains, starting from the crystal as relaxed in optB88-vdW", "program": "VASP 6.6.1", "run_in": "optB88-vdW", "as_run": ["VASP strained the relaxed crystal, in optB88-vdW."], "by_quantity": ["bulk modulus: optB88-vdW, Hill's mean"], "in_general": "The cell is strained slightly along each independent direction, its atoms are relaxed, and the elastic constants are read from the stresses, in the ground state's own method and magnetic order. The moduli are Hill's means for a dense polycrystal at 0 K. They say how a perfect crystal gives at first, and nothing of when it yields or breaks. Our DFT code, VASP or ABINIT gives the forces and stresses, and our own scripts fit the constants to them. Outside our DFT code they also relax the atoms, and they correct VASP's stress for its cutoff."}, "notes": ["VASP strained the relaxed crystal, in optB88-vdW."], "values": {"bulk_modulus_in_GPa": 67, "shear_modulus_in_GPa": 54, "Young's_modulus_in_GPa": 127}, "structure": {"cell": {"a": 7.026, "c": 17.183}, "sites": [["K", "3a", 0, 0, 0], ["Al", "9d", 0.5, 0, 0.5], ["H", "18h", 0.1362, 0.8638, 0.5538], ["S", "6c", 0, 0, 0.3054], ["O", "6c", 0, 0, 0.3912], ["O", "18h", 0.116, 0.884, 0.7242], ["O", "18h", 0.1262, 0.8738, 0.14]], "relaxed_in": "optB88-vdW", "starting_structure": "a measured one from the Crystallography Open Database"}, "notes_on_the_results": {"notes": ["Elastic constants in GPa (atoms relaxed under strains of about 1%, x along a and y in the plane of a and b): C₁₁ = 188, C₁₂ = 48.9, C₁₃ = 28.5, C₃₃ = 76.9, C₄₄ = 47.8, C₁₄ = 4.9.", "A polycrystal, by Hill's mean: bulk modulus 66.9 GPa, shear modulus 53.6 GPa, Young's modulus 127 GPa, Poisson's ratio 0.18."]}, "run_times": {"this_calculation": ["The learned potential PET-OMat, finite-difference Hessian to precondition DFT's relaxation, 5 runs (26 atoms): 9 to 15 s each on 4 vCPUs (AMD EPYC), summing to 65 s.", "VASP, optB88-vdW relaxation in a fixed cell for the elastic constants, 5 runs (26 atoms, 4×4×4 k-mesh): from 2.2 min (2 steps) to 5.0 min (4 steps) on 32 vCPUs, summing to 20 min.", "Together these used 11 vCPU-hours."]}}